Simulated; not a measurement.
{"formula": "K3Cr(CN)6", "space_group": "P2_1/c", "property": "electric field gradients and quadrupole couplings", "method": {"name": "r²SCAN", "program": "dft", "known_error": "In our tests on 74 crystals, none a known magnet or with a U, 83 quadrupole couplings lay typically 10% from the measured ones, but small ones can be far off, and in four salts with nearly degenerate d orbitals Fe's Mössbauer splittings were mostly 1.6 to 3 times too large."}, "notes": ["The gradients are for atoms at rest. Vzz is the tensor's principal value of largest size. A coupling is the size of eQVzz/h, for the isotope's tabulated quadrupole moment Q (Stone, IAEA, INDC(NDS)-0833, 2021). A site's number counts its element's sites in the structure's order.", "The gradients are those of the magnetic state, whose order, uneven filling of the orbitals or slight distortion can give a site a gradient or an asymmetry that the structure's symmetry forbids. Where it makes a site's atoms differ, the largest is given. An NQR line leaves out the hyperfine field of that order, which would split it.", "The remaining notes are on the crystal's structure and ground state.", "r²SCAN can choose the wrong magnetic order, or give one to a crystal that really has none."], "caution": "The crystal's structure or ground state is in some doubt; see the notes after the results.", "structure": {"cell": {"a": 8.455, "b": 13.637, "c": 13.535, "beta": 128.56}, "sites": [["K", "4e", 0.107, 0.2394, 0.4799], ["K", "4e", 0.1458, 0.0025, 0.7717], ["K", "4e", 0.3341, 0.5009, 0.7101], ["Cr", "4e", 0.3951, 0.7434, 0.019], ["C", "4e", 0.167, 0.6599, 0.4639], ["C", "4e", 0.22, 0.6815, 0.8422], ["C", "4e", 0.2859, 0.6491, 0.0817], ["C", "4e", 0.373, 0.1473, 0.4188], ["C", "4e", 0.4344, 0.1893, 0.8082], ["C", "4e", 0.4868, 0.1562, 0.033], ["N", "4e", 0.0392, 0.6055, 0.4365], ["N", "4e", 0.1202, 0.6461, 0.7421], ["N", "4e", 0.2261, 0.6001, 0.1225], ["N", "4e", 0.2363, 0.0954, 0.3796], ["N", "4e", 0.3414, 0.146, 0.7134], ["N", "4e", 0.4156, 0.0979, 0.0577]], "relaxed_in": "r²SCAN", "starting_structure": "a measured one from the Crystallography Open Database"}, "values": {"sites": {"K1": {"Vzz_1e21_V_per_m2": -1.38, "asymmetry": 0.09, "isotope": "39K", "quadrupole_coupling_size_MHz": 2.02, "highest_NQR_line_MHz": 1.01}, "K2": {"Vzz_1e21_V_per_m2": 1.5, "asymmetry": 0.77, "isotope": "39K", "quadrupole_coupling_size_MHz": 2.19, "highest_NQR_line_MHz": 1.2}, "K3": {"Vzz_1e21_V_per_m2": 1.5, "asymmetry": 0.5, "isotope": "39K", "quadrupole_coupling_size_MHz": 2.19, "highest_NQR_line_MHz": 1.14}, "Cr": {"Vzz_1e21_V_per_m2": -0.42, "asymmetry": 0.4, "isotope": "53Cr", "quadrupole_coupling_size_MHz": 1.53, "highest_NQR_line_MHz": 0.786}, "C1": {"Vzz_1e21_V_per_m2": -6.32, "asymmetry": 0.03}, "C2": {"Vzz_1e21_V_per_m2": -6.55, "asymmetry": 0.01}, "C3": {"Vzz_1e21_V_per_m2": -6.19, "asymmetry": 0.06}, "C4": {"Vzz_1e21_V_per_m2": -6.22, "asymmetry": 0.05}, "C5": {"Vzz_1e21_V_per_m2": -6.47, "asymmetry": 0.02}, "C6": {"Vzz_1e21_V_per_m2": -6.35, "asymmetry": 0.02}, "N1": {"Vzz_1e21_V_per_m2": -8.64, "asymmetry": 0.05, "Vzz_axis": "towards a neighbouring C", "isotope": "14N", "quadrupole_coupling_size_MHz": 4.27, "highest_NQR_line_MHz": 3.25}, "N2": {"Vzz_1e21_V_per_m2": -8.18, "asymmetry": 0.02, "Vzz_axis": "towards a neighbouring C", "isotope": "14N", "quadrupole_coupling_size_MHz": 4.04, "highest_NQR_line_MHz": 3.05}, "N3": {"Vzz_1e21_V_per_m2": -8.66, "asymmetry": 0.06, "Vzz_axis": "towards a neighbouring C", "isotope": "14N", "quadrupole_coupling_size_MHz": 4.28, "highest_NQR_line_MHz": 3.27}, "N4": {"Vzz_1e21_V_per_m2": -8.66, "asymmetry": 0.06, "Vzz_axis": "towards a neighbouring C", "isotope": "14N", "quadrupole_coupling_size_MHz": 4.28, "highest_NQR_line_MHz": 3.28}, "N5": {"Vzz_1e21_V_per_m2": -8.53, "asymmetry": 0.01, "Vzz_axis": "towards a neighbouring C", "isotope": "14N", "quadrupole_coupling_size_MHz": 4.21, "highest_NQR_line_MHz": 3.17}, "N6": {"Vzz_1e21_V_per_m2": -8.62, "asymmetry": 0.06, "Vzz_axis": "towards a neighbouring C", "isotope": "14N", "quadrupole_coupling_size_MHz": 4.26, "highest_NQR_line_MHz": 3.26}}}, "ground_state": {"method": "r²SCAN", "program": "dft", "energy_above_hull_meV_per_atom": 158, "magnetic_order": "ferromagnetic", "kind_of_order_is_decided_in_this_method": false}, "notes_on_the_results": {"notes": ["By Löwdin's projections, N1's p orbital along the axis of Vzz holds 1.50 electrons, and the two across it 1.16 each on average; N3's p orbital along the axis of Vzz holds 1.50 electrons, and the two across it 1.16 each on average; N4's p orbital along the axis of Vzz holds 1.51 electrons, and the two across it 1.16 each on average. These counts move charge from anions to cations, so they compare only between sites with like neighbours, and to about 0.03 electron. In our tests such counts followed large changes of a gradient, but not always those of about 10%.", "The remaining notes are on the crystal's structure and ground state.", "The crystal's relaxation began in space group P-1 with 64 atoms in the primitive cell, and ended within 0.03 Å of the higher symmetry of space group P2_1/c.", "The magnetic order is undecided, since the lowest states are too close to rank with confidence.", "Without a U, the gap in r²SCAN of a compound with moments on an open d shell can be several times too narrow."]}, "run_times": {"this_property": ["r²SCAN single point with electric field gradients (64 atoms, 36 k-points, spin-polarised): 86 s on 16 vCPUs (AMD EPYC).", "r²SCAN single point (64 atoms, 36 k-points, spin-polarised): 4.3 min on 16 vCPUs (Intel Xeon).", "Together these used 91 vCPU-minutes."]}}